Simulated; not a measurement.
{"formula": "TaNi9Sb2", "space_group": "P4/mmm", "property": "Bader charges", "method": {"name": "r²SCAN, with Bader's analysis of the density", "program": "our DFT code", "known_error": "In our tests on over 100 crystals, our DFT code's and VASP's mean charges of an element differed by 0.01 e in the median, and by about 0.3 e at most, in perchlorates, where our DFT code's match a calculation with all the electrons."}, "notes": ["Sites are numbered by element in the order of the structure's list, and are given only where an element's atoms differ by 0.05 e or more.", "A Bader charge is not an oxidation state: in a salt it's usually smaller, and in an alloy it also counts how the atoms share the space.", "Our own script averages the atoms' charges, and gives any maximum of the density on a bond between two like atoms of a non-metal or metalloid to those atoms.", "Electrons between the atoms, as in an electride, count as an atom's unless the density has a maximum there.", "The values leave out spin–orbit coupling."], "caution": "The crystal's structure or ground state is in some doubt; see the notes after the results.", "structure": {"cell": {"a": 3.668, "c": 11.089}, "sites": [["Ta", "1a", 0, 0, 0], ["Ni", "1c", 0.5, 0.5, 0], ["Ni", "2e", 0, 0.5, 0.5], ["Ni", "2h", 0.5, 0.5, 0.3288], ["Ni", "4i", 0, 0.5, 0.1593], ["Sb", "2g", 0, 0, 0.333]], "relaxed_in": "r²SCAN", "starting_structure": "a calculated one from the Alexandria database"}, "values": {"mean_charges_e": {"Ta": 1.36, "Ni": -0.2, "Sb": 0.24}, "charges_of_unlike_sites_e": {"Ni1": -0.37, "Ni2": -0.08, "Ni3": -0.11, "Ni4": -0.27}, "mean_basin_volumes_Å3": {"Ta": 12.4, "Ni": 11.5, "Sb": 16.6}}, "ground_state": {"method": "r²SCAN", "program": "our DFT code", "energy_above_hull_meV_per_atom": 30, "magnetic_order": "antiferromagnetic", "kind_of_order_is_decided_in_this_method": false}, "notes_on_the_results": {"notes": ["The remaining notes are on the crystal's structure and ground state.", "The magnetic order is undecided, since the lowest states are too close to rank with confidence. DFT often gives a metal weak moments that the real one lacks, so this one's may not be real."]}, "run_times": {"this_property": ["Our DFT code, r²SCAN single point with Bader charges (24 atoms, 392 k-points, spin-polarised): 98 s on 16 vCPUs (AMD EPYC)."]}}